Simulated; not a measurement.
{"formula": "Ba3YIr2O9", "space_group": "P6_3/mmc", "property": "relaxed structure and formation energy", "method": {"name": "r²SCAN", "program": "our DFT code", "known_error": "On oxides and halides in our tests, it missed measured formation enthalpies by 0.07 eV per atom and volumes by 1% on average. Its competing phases and elements may have used any of our builds. Put on one zero, their energies agreed within 0.13 meV per atom in nine of ten, but about one magnetic run in fifty ended in another state."}, "notes": ["A learned potential took the relaxation's first steps, and DFT finished it. No distortion of lower symmetry was looked for, except any that an order of spins or orbitals brings, so the crystal may be unstable against one.", "The values with spin–orbit coupling rest on a further run, with no atom moved and the spins started along c. All the others leave it out. In our tests on six compounds, our DFT code and VASP differed by 0.01 eV per atom on average in the coupling's effect on the formation energy.", "The hull is built from a list of measured and predicted phases of these elements, in the same method. Most of those were relaxed by a learned potential and then loosely by DFT, which in a few left the potential's cell as it was.", "In our tests the cohesive energies of 22 transition metals missed by 0.4 eV per atom on average, and a compound carries its elements' errors in proportion.", "The states at the Fermi level are averaged over about 0.1 eV.", "A label such as Ba1 counts that element's sites, in the structure's order.", "The formation energy is relative to bcc Ba, hcp Y (ferromagnetic in r²SCAN, unlike the real metal; the moments lower that metal by about 40 meV per Y atom), fcc Ir and O₂ molecules.", "Without a U, r²SCAN can turn an insulating oxide or halide with moments into a metal.", "r²SCAN can give a metal moments that are too large, or that the real one lacks, and can choose the wrong order."], "caution": "Some of these results are doubtful; see the notes after them.", "structure": {"cell": {"a": 5.885, "c": 14.542}, "sites": [["Ba", "2b", 0, 0, 0.25], ["Ba", "4f", "1/3", "2/3", 0.0926], ["Y", "2a", 0, 0, 0], ["Ir", "4f", "1/3", "2/3", 0.6648], ["O", "6h", 0.5086, 0.0172, 0.25], ["O", "12k", 0.1766, 0.3532, 0.5873]], "relaxed_in": "r²SCAN", "before_relaxation": {"source": "a calculated one from the Materials Project", "space_group": "P6_3/mmc", "cell": {"a": 5.956, "c": 14.728}, "sites": [["Ba", "2b", 0, 0, 0.25], ["Ba", "4f", "1/3", "2/3", 0.0932], ["Y", "2a", 0, 0, 0], ["Ir", "4f", "1/3", "2/3", 0.6642], ["O", "6h", 0.5095, 0.019, 0.25], ["O", "12k", 0.1763, 0.3526, 0.587]]}}, "values": {"formation_energy_eV_per_atom": -2.37, "energy_above_hull_meV_per_atom": 0, "cohesive_energy_eV_per_atom": 5.71, "band_gap_eV": 0.0, "states_at_fermi_level_per_eV_per_atom": 0.29, "unenhanced_sommerfeld_coefficient_mJ_per_K2_per_mol_of_atoms": 0.67, "density_g_per_cm3": 7.84, "volume_Å3_per_atom": 14.54, "magnetic_order": "ferromagnetic", "kind_of_order_is_decided_in_this_method": false, "net_moment_μB_per_formula_unit": 0.92, "formation_energy_with_spin_orbit_eV_per_atom": -2.384, "band_gap_with_spin_orbit_eV": 0.0, "states_at_fermi_level_with_spin_orbit_per_eV_per_atom": 0.36, "dimensions_of_bonding": 3, "is_polar": false, "nearest_neighbours_Å": {"Ir–O": 1.96, "Y–O": 2.2, "Ba–O": 2.9}, "neighbours": {"Ba1": "12 O (6 at 2.94 and 6 at 2.97 Å) [BaO₁₂ anticuboctahedron]", "Ba2": "12 O (3 at 2.90, 6 at 2.95 and 3 at 3.06 Å) [BaO₁₂ cuboctahedron]", "Y": "6 O at 2.20 Å [YO₆ octahedron]", "Ir": "6 O (3 at 1.96 and 3 at 2.03 Å) and 1 Ir at 2.48 Å [IrO₆ octahedron]", "O1": "2 Ir at 2.03 Å (75° apart) and 4 Ba (2 at 2.90 and 2 at 2.94 Å)", "O2": "1 Ir at 1.96 Å, 1 Y at 2.20 Å and 4 Ba (2 at 2.95, 1 at 2.97 and 1 at 3.06 Å)"}, "shortest_distances_of_other_pairs_Å": {"Ba–Ir": 3.56, "Ba–Y": 3.64}, "lowest_mixture_of_other_formulas": [{"formula": "Ba4YIr3O12", "space_group": "C2/m", "share_of_atoms": 0.667, "formation_energy_eV_per_atom": -2.235, "structure_is_by_analogy": true}, {"formula": "Ba2YIrO6", "space_group": "Fm-3m", "share_of_atoms": 0.333, "formation_energy_eV_per_atom": -2.629, "structure_is_from": "the Materials Project"}], "energy_above_that_mixture_meV_per_atom": -4}, "measured": ["Measured: volume 14.62 Å³/atom (diffraction)."], "notes_on_the_results": {"notes": ["Through its 12 O, Ba1 shares faces with 6 Ba, 2 Y and 6 Ir, and corners with 12 Ba. Through its 12 O, Ba2 shares faces with 7 Ba, 3 Y and 4 Ir, and corners with 9 Ba and 3 Ir. Through its 6 O, Y shares faces with 8 Ba, and corners with 6 Ir. Through its 6 O, Ir shares faces with 7 Ba and 1 Ir, and corners with 3 Ba and 3 Y.", "Learned potentials relaxed some other structures of this formula and put them higher, and DFT didn't calculate them. The nearest is in space group P6_3mc, and is estimated to lie about 80 meV per atom higher.", "The relaxed crystal is itself among the listed phases, one from the Materials Project, and the Materials Project or the COD lists a sample in its space group.", "The magnetic order is undecided, since the lowest states are too close to rank with confidence."]}, "run_times": {"relaxation_and_ground_state": ["Our DFT code, r²SCAN single point, 3 runs (30 atoms): from 18 s (108 k-points, light settings) to 28 s (32 k-points, spin-polarised) on 4 vCPUs (AMD EPYC), summing to 72 s.", "Our DFT code, r²SCAN single point, 16 runs (spin-polarised): from 13 s (30 atoms, 108 k-points, light settings) to 92 s (60 atoms, 54 k-points, light settings) on 16 vCPUs (AMD EPYC), summing to 10 min.", "Our DFT code, r²SCAN relaxation (30 atoms, 147 k-points, spin-polarised, 6 steps): 30 s on 16 vCPUs (AMD EPYC).", "Our DFT code, r²SCAN single point with band energies, 2 runs (30 atoms, 324 k-points, spin-polarised): 41 s (bands at 19 k-points) and 55 s (bands at 72 k-points) on 16 vCPUs (AMD EPYC).", "Our DFT code, r²SCAN single point with density of states (30 atoms, 50 k-points, 400-point k-mesh for the density of states, spin-polarised): 24 s on 16 vCPUs (AMD EPYC).", "Our DFT code, r²SCAN+SOC single point with density of states (30 atoms, 50 k-points, 400-point k-mesh for the density of states): 5.4 min on 16 vCPUs (AMD EPYC).", "Together these used 4.8 vCPU-hours."]}}